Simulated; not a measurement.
{"property": "capture of carriers at a defect's level", "host": "SiGe, ordered as zinc blende (the real alloy is random)", "formula": "SiGe", "space_group": "F-43m", "defect": "Sb on a site of Si next to a vacancy of Si", "symbol": "Sb_Si–v_Si", "level": "(+1/0)", "series": ["Capture at the levels of Sb_Si–v_Si in SiGe, ordered as zinc blende (the real alloy is random)", "Capture at the (+1/0) level of Sb_Si in SiGe, ordered as zinc blende (the real alloy is random), alone and with a neighbouring defect", "Capture at the (+1/0) level of v_Si in SiGe, ordered as zinc blende (the real alloy is random), alone and with a neighbouring defect"], "method": "Every value is calculated by DFT, and not measured, in our plane-wave PAW DFT code. Each is under its method's name: the screened hybrid HSE06; DD-r²SCAN, which is r²SCAN with a share of 1/ε∞ = 0.081 of unscreened exact exchange; the middle-range hybrid HISS; or plain r²SCAN, whose gap is too narrow. The cell has 216 sites, on r²SCAN's lattice, with a shifted 2×2×2 k-mesh and smooth cutoffs centred on 360 eV (HSE06 and HISS) and 390 eV (DD-r²SCAN and r²SCAN). The defect's runs and the band edges take large frozen cores for Ge. Each charge's start came from a search of many sites, shapes and spins in r²SCAN and HSE06, on an earlier build. HSE06 relaxed those starts. To find two states that a downhill path joins, one charge's structure is then given the other charge and relaxed. Each method relaxed both states at those spins, and followed each along the line through the minima, with closed shells kept unpolarised. Lower electronic states were searched for at both minima's structures, and not at the other points. The points take a looser SCF tolerance than the default, which moved a test's energy by under 0.2 meV. Where the carrier leaves its orbital on the defect, the difference of the two curves is extended as a straight line. Levels have Kumagai and Oba's correction (Phys. Rev. B 89, 195205), and count from that method's own band edges. Cross-sections follow Alkauskas, Yan and Van de Walle (Phys. Rev. B 90, 075202), on each method's anharmonic curves. All take HSE06's electron–phonon coupling with the bands within 26 meV of the edge, uncorrected for the cell's charge, and a point charge's Sommerfeld factor at HSE06's harmonic mean mass. That analysis is by our own code. There is no spin–orbit coupling, dispersion term, vibrational entropy or narrowing of the gap by vibrations.", "lab_check": {"result": "This kind missed most of the marks that were set before it was compared with measurements. Only its levels passed. The figures are HSE06's, mostly for Si, Ge and GaN, and no gate oxide or silicon nitride was checked.", "levels": "Passed in HSE06 and DD-r²SCAN, and missed in the other two. 55 of 57 were found, and missed by 0.13 eV on average (10% of the gap), and by up to 0.67. DD-r²SCAN's missed by 0.13, HISS's by 0.18 and r²SCAN's by 0.28. Differences within a host missed by 0.14 eV, which is 90% of their mean size, though those over 0.2 eV had the right sign in 93% of pairs. The only three in oxides (Ga₂O₃ and ZnO) were all about 0.4 eV too shallow (34 to 71% of their depth). HSE06's gaps of GaN and AlN are 8% too narrow, and the other hybrids' 5 to 16% too wide. Oxides' gaps may be further off.", "relaxation_energies": "Missed. 20 were too large by 0.17 eV on average (53% of the measured mean), as an offset and not a factor, and the other hybrids' were larger still. In GaN about 0.07 eV of that comes from how the measured ones are defined. Changes within a host were good to 28%, and those over 0.1 eV had the right sign in 96% of pairs. Ten phonon energies were 37% too low, largely as they leave out the ions beyond the cell.", "light": "Missed. All 16 energies were too low, by 0.45 eV on average (17%; DD-r²SCAN's missed by 12% and HISS's by 11%) and by up to 1.3 in ZnO, though changes over 0.2 eV within a host all had the right sign. Ten widths in GaN were within 11% on average, but their order was unreliable.", "cross_sections": "Missed badly. 30 of 44 got a value. The 16 that release under three times their relaxation energy were off by a median factor of 10, and by up to 10⁵. The other 14 were off by a median factor of about 6,000, and by up to 10¹⁰ or more, nearly all too low, as were all 7 at attractive centres.", "barriers": "Missed. The cross-sections' own had a value for only 11, which missed by 0.02 eV on average, or as much as their size. Of the 16 classical barriers on the curves, 8 were under 0.1 eV, and the rest were 0.12 to 2.3 eV. So a high barrier or a small cross-section here doesn't show that the real capture is slow."}, "known_error": "A random sample, of 69 levels of 25 defects, was repeated in HSE06 in a cell about twice as large, at one k-point. In gaps over 2 eV the levels moved by 0.3% of the gap on average, the relaxation energies by 1.5% of their mean and the barriers by 5% of theirs. In narrower gaps those were 1.3%, 7% and 27%, the last mostly in a few cases. Cross-sections typically moved under twofold, but at worst by over 10⁵ (in Ge). By the later, fuller set of those repeats, about one in nine distances between the minima, and one in seven Huang–Rhys factors, moved by 10% or more. Searching 26 crossings in all coordinates changed their barriers by about 20% of their mean, and lowered 5 by over 0.1 eV. In a small cell, VASP's HSE06 repeated 172 sums of the two relaxation energies to 0.3% of their mean in the wider gaps, and to 0.5% in the narrower. In one more it ended in another electronic state, and was 55% higher. A barrier that rests on an extended curve is rough. Searching 61 defects again, with three times the random moves, found a lower state at 7 of their 183 stable charges (4%).", "definitions": "Q is the mass-weighted distance along the straight line from the higher charge's minimum (x = 0) to the lower's (x = 1). A charge's relaxation energy is its energy at the other's structure above its own minimum. Its phonon energy is from the cell's curvature along Q about that minimum, and its Huang–Rhys factor counts the phonons in its relaxation. A barrier on the curves is the least classical energy at which the two states meet, with the carrier at its band's edge. Tunnelling or a crossing off the line can make a real activation energy far lower, and a repulsive centre's field adds to it. Marcus's is (released − λ)²/4λ, for the mean relaxation energy λ, where the two are within twofold. A capture is inverted if it releases more than the final charge's relaxation energy. Light's energies are vertical ones, between the level and that band's edge. They're given where they lie in the gap and both charges keep the carrier on the defect, and don't show that it glows. A width is at half height, for a Gaussian. It takes one vibration along the line for all those in the cell, and so is narrower than they would give wherever soft and stiff ones both take part. A cross-section is for direct capture by many phonons alone, into one final structure, and is the coefficient over √(3kT/m), with the density-of-states mass. It leaves out capture through excited or hydrogen-like states, other vibrations, Auger capture and light, so a real one can be far larger. The carrier is taken to be in its band, though many oxides trap holes by themselves. A host's atom between the sites, with an empty site beside it, has sometimes just swung aside by about 1 Å, with its bonds whole. A small v is a vacancy.", "notes_with_values_in_HSE06_unless_they_name_another_method": ["Some of these results are doubtful; see the notes after them."], "band_gap_eV": {"HSE06": 1.09, "DD-r²SCAN": 1.1, "HISS": 1.35, "r²SCAN": 0.77}, "level_above_valence_band_eV": {"HSE06": 0.25, "DD-r²SCAN": 0.22, "HISS": 0.39, "r²SCAN": 0.1}, "distance_between_the_minima_u½Å": {"HSE06": 2.68, "DD-r²SCAN": 2.24, "HISS": 2.61, "r²SCAN": 1.89}, "longest_move_of_an_atom_Å": {"HSE06": 0.14, "DD-r²SCAN": 0.11, "HISS": 0.13, "r²SCAN": 0.09}, "states": [{"charge": 1, "net_spin_μB": 0, "structure_in_HSE06": "One Sb lies 0.32 Å from a 4-fold site of Si, with 4 Ge at 2.62 to 2.77 Å. A 4-fold site of Si is empty, 3.62 Å from the Sb.", "relaxation_energy_eV": {"HSE06": 0.11, "DD-r²SCAN": 0.09, "HISS": 0.13, "r²SCAN": 0.05}, "phonon_energy_meV": {"HSE06": 12, "DD-r²SCAN": 12, "HISS": 13, "r²SCAN": 12}, "Huang_Rhys_factor": {"HSE06": 9.4, "DD-r²SCAN": 7.0, "HISS": 10.0, "r²SCAN": 4.7}}, {"charge": 0, "net_spin_μB": 1, "structure_in_HSE06": "One Sb lies 0.33 Å from a 4-fold site of Si, with 4 Ge at 2.62 to 2.80 Å. A 4-fold site of Si is empty, 3.60 Å from the Sb. Of the host's other atoms, these have drawn together: Ge–Ge from 3.92 to 2.84 Å.", "relaxation_energy_eV": {"HSE06": 0.13, "DD-r²SCAN": 0.1, "HISS": 0.14, "r²SCAN": 0.03}, "phonon_energy_meV": {"HSE06": 12, "DD-r²SCAN": 13, "HISS": 13, "r²SCAN": 13}, "Huang_Rhys_factor": {"HSE06": 10.0, "DD-r²SCAN": 7.9, "HISS": 11.0, "r²SCAN": 2.4}}], "electron_capture": {"reaction": "Sb_Si–v_Si(+1) + e⁻ → Sb_Si–v_Si(0)", "centre": "attractive", "energy_released_eV": {"HSE06": 0.84, "DD-r²SCAN": 0.88, "HISS": 0.97, "r²SCAN": 0.67}, "barrier_rests_on_an_extended_curve_in": "HSE06, DD-r²SCAN, HISS and r²SCAN", "barrier_on_the_curves_eV": {"HSE06": 0.96, "DD-r²SCAN": 1.4, "HISS": 1.11}, "Marcus's_barrier_eV": {"HSE06": 1.1, "DD-r²SCAN": 1.62, "HISS": 1.23, "r²SCAN": 2.29}, "emitted_light_eV": {"HSE06": 0.71, "DD-r²SCAN": 0.78, "HISS": 0.82, "r²SCAN": 0.64}, "its_width_at_0_K_eV": {"HSE06": 0.1, "DD-r²SCAN": 0.09, "HISS": 0.1, "r²SCAN": 0.03}, "absorbed_light_that_frees_the_carrier_eV": {"HSE06": 0.95, "DD-r²SCAN": 0.97, "HISS": 1.1, "r²SCAN": 0.73}, "doubts_on_the_cross_section": "In HSE06 the capture releases over three times its relaxation energy, where one vibration gives far too little, and other routes usually take over. An attractive centre often captures much faster through its hydrogen-like states.", "direct_multiphonon_cross_section_at_300_K_cm²": {"HSE06": "under 1e-24", "DD-r²SCAN": "under 1e-24", "HISS": "under 1e-24"}, "in_HSE06": {"coupling_eV_per_u½Å": 0.0065, "coupling_taken_at": "Sb_Si–v_Si(0)", "Sommerfeld_factor_at_300_K": 6.7}}, "hole_capture": {"reaction": "Sb_Si–v_Si(0) + h⁺ → Sb_Si–v_Si(+1)", "centre": "neutral", "energy_released_eV": {"HSE06": 0.25, "DD-r²SCAN": 0.22, "HISS": 0.39, "r²SCAN": 0.1}, "barrier_rests_on_an_extended_curve_in": "HISS and r²SCAN", "barrier_on_the_curves_eV": {"HSE06": 0.09, "DD-r²SCAN": 0.1, "HISS": 0.2, "r²SCAN": 0.01}, "Marcus's_barrier_eV": {"HSE06": 0.04, "DD-r²SCAN": 0.04, "HISS": 0.11, "r²SCAN": 0.02}, "emitted_light_eV": {"HSE06": 0.14, "DD-r²SCAN": 0.13, "HISS": 0.25}, "its_width_at_0_K_eV": {"HSE06": 0.08, "DD-r²SCAN": 0.07, "HISS": 0.09}, "absorbed_light_that_frees_the_carrier_eV": {"HSE06": 0.38, "DD-r²SCAN": 0.32, "HISS": 0.53, "r²SCAN": 0.13}, "direct_multiphonon_cross_section_at_300_K_cm²": {"HSE06": 6.3e-15, "DD-r²SCAN": 4.4e-15, "HISS": 1.9e-16, "r²SCAN": 2e-14}, "its_range_among_the_hybrids_in_decades": 1.5, "in_HSE06": {"coupling_eV_per_u½Å": 0.016, "coupling_taken_at": "Sb_Si–v_Si(+1)", "Sommerfeld_factor_at_300_K": 1.0, "coefficient_at_300_K_cm³_per_s": 1.1e-07, "cross_section_cm²": {"150 K": 1.5e-15, "450 K": 1.1e-14}, "its_activation_energy_near_300_K_eV": 0.04}}, "agreement_between_methods": {"the_level_lies": {"in the gap's lower half": "HSE06, DD-r²SCAN, HISS and r²SCAN"}, "the_lower_barrier_on_the_curves_is": {"the hole's": "HSE06, DD-r²SCAN, HISS and r²SCAN"}, "the_electron's_capture_is": {"inverted": "HSE06, DD-r²SCAN, HISS and r²SCAN"}, "the_hole's_capture_is": {"inverted": "HSE06, DD-r²SCAN, HISS and r²SCAN"}, "range_of_λ_among_the_hybrids_as_percent_of_its_mean": 37}, "atoms_in_HSE06": {"orbital_that_takes_the_carrier": "By Löwdin's projections at x = 0.5 and one k-point, which can make like atoms differ, it has 26% on Ge2 (mostly p) and 18% on Ge3 (mostly p), and 17% on the half of the atoms that is furthest from the defect.", "bonds_and_near_distances_that_change_most_Å_from_+1_to_0": ["Ge3–Ge2 3.263 → 3.400", "Ge3–Ge1 3.606 → 3.474", "Ge2–Ge1 3.606 → 3.475", "Ge1–Ge4 2.931 → 2.837", "Ge2–Si1 2.504 → 2.452", "Ge3–Si2 2.504 → 2.452", "Si1–Ge9 2.461 → 2.422", "Ge8–Si2 2.461 → 2.422", "Ge9–Si3 2.438 → 2.414"], "shortest_distances_between_a_vacancy's_neighbours_Å": ["Ge–Ge 2.93 → 2.84 (3.92 in the perfect crystal)", "Ge–Ge 3.26 → 3.40 (3.92 in the perfect crystal)", "Ge–Ge 3.61 → 3.47 (3.92 in the perfect crystal)", "Ge–Ge 3.61 → 3.48 (3.92 in the perfect crystal)", "Ge–Ge 3.73 → 3.66 (3.92 in the perfect crystal)", "Ge–Ge 3.73 → 3.66 (3.92 in the perfect crystal)"], "columns": "atom | place at x = 0, in Å from the defect's middle | move to x = 1, in Å | moments at x = 0 and 1, in μB", "nearest_atoms": ["Sb1 | -1.28 -1.28 -0.04 | 0.01 0.01 0.01 | 0.00 0.00", "Ge1 | 0.39 0.39 -1.50 | 0.05 0.05 0.05 | 0.00 0.03", "Ge2 | 2.43 0.13 1.46 | 0.04 -0.06 -0.12 | 0.00 0.21", "Ge3 | 0.13 2.43 1.46 | -0.06 0.03 -0.12 | 0.00 0.21", "Ge4 | 2.46 2.46 -1.45 | -0.02 -0.02 0.01 | 0.00 0.00", "Ge5 | -2.94 0.01 1.53 | 0.00 0.01 0.01 | 0.00 0.00", "Ge6 | 0.01 -2.94 1.53 | 0.01 0.00 0.01 | 0.00 0.00", "Ge7 | -2.90 -2.90 -1.43 | 0.01 0.01 0.02 | 0.00 0.00", "Si1 | 3.91 -1.34 0.07 | 0.07 -0.07 0.03 | 0.00 0.06", "Si2 | -1.34 3.91 0.07 | -0.07 0.07 0.03 | 0.00 0.06", "Ge8 | -2.80 5.36 1.42 | -0.05 0.05 0.00 | 0.00 0.03", "Ge9 | 5.36 -2.80 1.42 | 0.05 -0.05 0.00 | 0.00 0.03", "Si3 | 6.78 -4.22 0.05 | 0.03 -0.03 0.00 | 0.00 0.01"]}, "curves_in_HSE06": {"columns": "x | Q in u½Å | the cell's energy in eV above its own minimum, of Sb_Si–v_Si(+1) | of Sb_Si–v_Si(0). Brackets mark a point that the curve leaves out, as one charge's electrons are changing their state there or before it, and a dash one that wasn't obtained.", "points": ["-4.55 | -12.17 | 2.600 | –", "-3.35 | -8.96 | 1.400 | –", "-2.22 | -5.94 | 0.607 | –", "-1.11 | -2.97 | 0.149 | (0.298)", "0.00 | 0.00 | 0.000 | 0.128", "0.25 | 0.67 | 0.007 | 0.072", "0.50 | 1.34 | 0.028 | 0.032", "0.75 | 2.01 | 0.063 | 0.008", "1.00 | 2.68 | 0.109 | 0.000", "2.05 | 5.48 | 0.413 | 0.138", "3.20 | 8.55 | (0.918) | 0.580", "4.49 | 12.01 | – | 1.426", "5.66 | 15.14 | – | 2.658"]}, "host_crystal": {"primitive_cell_Å": ["2.7734 -2.7734 0.0000", "-2.7734 0.0000 -2.7734", "2.7734 2.7734 0.0000"], "supercell_matrix": [[3, 6, 3], [3, 0, 3], [3, 0, -3]], "nearest_image_Å": 16.6, "means_over_directions_in_HSE06": {"optical_permittivity": 12.37, "static_permittivity": 12.4}, "masses_of_one_band_and_valley_in_HSE06": {"electron": {"density_of_states": 0.33, "harmonic_mean": 0.26}, "hole": {"density_of_states": 0.46, "harmonic_mean": 0.16}}}, "notes_on_the_results": {"notes_with_values_in_HSE06_unless_they_name_another_method": ["The search for starts, in HSE06 or r²SCAN, met a state well under its own lowest Sb_Si–v_Si(+1), at this charge or another, in which the host had rearranged further or another defect had formed. That state wasn't taken as a start.", "At the other charge's structure Sb_Si–v_Si(+1) has a lower electronic state than the one whose values are given: by 0.06 eV in HISS (net spin 0 μB).", "The search for starts, in HSE06 or r²SCAN, met a state well under its own lowest Sb_Si–v_Si(0), at this charge or another, in which the host had rearranged further or another defect had formed. That state wasn't taken as a start.", "In the search for starts Sb_Si–v_Si(0) had another spin within 0.1 eV, so its spin is undecided."]}, "run_times": ["HSE06 relaxation and search for lower electronic states in our DFT code, 3 runs (215 atoms): 35 to 55 s each on one H100.", "HSE06 in our DFT code: both charges' relaxations, the points of both curves, and the searches for lower electronic states (215 atoms): 317 s on one H100.", "HSE06 relaxation of the perfect supercell, and band edges in the primitive cell, in our DFT code (216 atoms): 20 s on one H200.", "HSE06 electron–phonon couplings with the band edges in our DFT code (215 atoms): 295 s on one H100.", "DD-r²SCAN in our DFT code: both charges' relaxations, the points of both curves, and the searches for lower electronic states (215 atoms): 803 s on one H100.", "DD-r²SCAN relaxation of the perfect supercell, and band edges in the primitive cell, in our DFT code (216 atoms): 28 s on one H200.", "HISS in our DFT code: both charges' relaxations, the points of both curves, and the searches for lower electronic states (215 atoms): 422 s on one H100.", "HISS relaxation of the perfect supercell, and band edges in the primitive cell, in our DFT code (216 atoms): 24 s on one H200.", "r²SCAN in our DFT code: both charges' relaxations, the points of both curves, and the searches for lower electronic states (215 atoms): 3,183 s on 32 vCPUs (AMD EPYC 9755).", "r²SCAN relaxation of the perfect supercell, and band edges in the primitive cell, in our DFT code (216 atoms): 45 s on 32 vCPUs (AMD EPYC)."]}